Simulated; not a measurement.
{"formula": "Pt3Ag2", "space_group": "Cm", "property": "orbital make-up of the electronic states", "method": {"name": "r²SCAN, with Löwdin's projections of the states", "program": "our DFT code", "known_error": "In our tests on 61 crystals, our DFT code and VASP agreed within 0.05 eV on a centre and 1 point on a share nine times in ten, but another choice of orbitals often changes a share by 10 to 60% of itself, and typically moves a centre by 0.1 eV, or by 0.3 for an early metal's d and 0.7 for a metal's p."}, "notes": ["Our DFT code projects the states on free atoms' orbitals, made orthogonal by Löwdin's method, and our own script averages over energy, so counts and shares are approximate.", "A shell's centre is the mean energy of the middle 80% of its filled states, over all its element's atoms, and its marks are the means around their 10% and 90% points. Its count includes its share of the bonds, so a formally empty shell has one too.", "Energies are from the Fermi level, and states are counted down to −12 eV. A shell may have gaps between its marks, so its centre is a mean and needn't be a level. Weight in a distant band can pull a mark far out, and the centre too.", "Densities of states are of both spins, and are converged to about 5%, except beside narrow peaks and in dips. Those at the Fermi level are averaged over about 0.1 eV, so beside a steep edge they take in its tail.", "The rest of the states lies in shells that aren't named, such as most elements' outer s, or in no orbital, as between the atoms. Most metals' empty p shells aren't projected on, so their neighbours' counts and shares take in part of that weight.", "These states are calculated without spin–orbit coupling, which would split Pt 5d."], "caution": "The crystal's structure or ground state is in some doubt; see the notes after the results.", "structure": {"cell": {"a": 23.441, "b": 2.776, "c": 4.896, "beta": 93.83}, "sites": [["Pt", "2a", 0, 0, 0], ["Pt", "2a", 0.0997, 0, 0.7042], ["Pt", "2a", 0.2011, 0, 0.4084], ["Pt", "2a", 0.5026, 0, 0.5026], ["Pt", "2a", 0.6975, 0, 0.9002], ["Pt", "2a", 0.7984, 0, 0.6016], ["Ag", "2a", 0.2995, 0, 0.102], ["Ag", "2a", 0.3988, 0, 0.8014], ["Ag", "2a", 0.6009, 0, 0.2049], ["Ag", "2a", 0.9012, 0, 0.3066]], "relaxed_in": "r²SCAN", "starting_structure": "a calculated one from the Alexandria database"}, "values": {"filled_shells": {"Pt 5d": {"electrons_per_atom": 9.0, "centre_eV": -2.87, "lower_mark_eV": -5.6, "upper_mark_eV": -0.6}, "Ag 4d": {"electrons_per_atom": 9.8, "centre_eV": -4.43, "lower_mark_eV": -6.0, "upper_mark_eV": -2.3}}, "states_at_the_fermi_level_per_eV_per_atom": 0.85, "mean_states_per_eV_per_atom_in_ranges_from_the_fermi_level": {"−1.5 to 0 eV": 1.18, "−0.3 to 0 eV": 0.98, "0 to 0.3 eV": 0.61, "0 to 1.5 eV": 0.37}, "shares_at_the_fermi_level_percent": {"Pt 5d": 84, "Ag 4d": 5, "the rest": 11}, "states_at_the_fermi_level_per_eV_per_atom_of_its_element": {"Pt 5d": 1.19, "Ag 4d": 0.1}}, "ground_state": {"method": "r²SCAN", "program": "our DFT code", "energy_above_hull_meV_per_atom": 46, "magnetic_order": "none"}, "notes_on_the_results": {"notes": ["Within 1.5 eV of the Fermi level the density of states, per eV and atom and averaged over about 0.1 eV, is highest (1.38) at −0.85 eV. Within 1.5 eV of the Fermi level it is lowest (0.27) at the upper end of that range.", "The remaining notes are on the crystal's structure and ground state.", "Another structure of this formula, one from Alexandria in space group R-3m, lies 24 meV per atom below the crystal."]}, "run_times": {"this_property": ["Our DFT code, r²SCAN single point with density of states (10 atoms, 1,183 k-points, 8,064-point k-mesh for the density of states): 4.6 min on 16 vCPUs (AMD EPYC)."]}}